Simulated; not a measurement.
{"formula": "KBOF2", "space_group": "P2_1/c", "property": "point defect", "of": {"defect": "F vacancy", "site": ["F", "4e", 0.4902, 0.6547, 0.0692]}, "method": {"name": "DD-RSH-CAM supercell at one k-point, with the atoms held where r²SCAN left them after a search in PBEsol, and corrected for its size", "program": "VASP 6.6.1, with our DFT code for the band gap and the permittivities, and pydefect 0.10.1 for the correction", "known_error": "Seven anion vacancies' levels were 0.2 eV from measured ones on average."}, "notes": ["In our tests on nine oxides of Zn, Cd or main-group metals, DD-RSH-CAM's gap was always wider than the measured one, by 0.7 eV on average. So this gap may be too wide, and levels may lie nearer one edge or both than is given.", "The remaining notes are on the crystal's structure and ground state.", "The gap in r²SCAN is typically 20 to 30% too narrow, by our tests."], "caution": "Some of these results are doubtful; see the notes after them.", "values": {"host_band_gap_eV": 12.05, "stable_charges": [1, 0, -1], "further_charges_may_be_stable": true, "transition_levels": [{"charges": "+1/0", "above_valence_band_eV": 8.88, "below_conduction_band_eV": 3.16}, {"charges": "0/-1", "above_valence_band_eV": 10.06, "below_conduction_band_eV": 1.99}]}, "structure": {"cell": {"a": 9.732, "b": 6.919, "c": 15.077, "beta": 128.7}, "sites": [["K", "4e", 0.1039, 0.0928, 0.431], ["K", "4e", 0.2852, 0.5664, 0.5823], ["K", "4e", 0.347, 0.7163, 0.8527], ["B", "4e", 0.0844, 0.1476, 0.1762], ["B", "4e", 0.2859, 0.1079, 0.6913], ["B", "4e", 0.346, 0.2332, 0.8654], ["O", "4e", 0.1414, 0.2386, 0.6256], ["O", "4e", 0.1999, 0.1392, 0.2967], ["O", "4e", 0.3576, 0.0828, 0.8062], ["F", "4e", 0.051, 0.549, 0.6313], ["F", "4e", 0.0896, 0.7152, 0.3665], ["F", "4e", 0.2292, 0.5818, 0.1357], ["F", "4e", 0.3431, 0.1514, 0.9531], ["F", "4e", 0.421, 0.1662, 0.6827], ["F", "4e", 0.4902, 0.6547, 0.0692]], "relaxed_in": "r²SCAN", "starting_structure": "a measured one from the Crystallography Open Database"}, "ground_state": {"method": "r²SCAN", "program": "our DFT code", "energy_above_hull_meV_per_atom": 0, "magnetic_order": "none"}, "notes_on_the_results": {"notes": ["Charges from +1 to −1 were calculated, in a supercell of 120 atoms whose images lie 11.9 Å apart. There, at one mean-value k-point, away from Γ, VASP relaxed seven defect structures with PBEsol, and then, with r²SCAN, the best at each charge that the defect held. A relaxation stops, often at its first step in the second functional, once it is predicted to gain under 4 meV more in the first or 8 meV in the second, and that gain is counted. One that runs out of steps may have up to 50 meV left. The size correction (after Kumagai and Oba) uses a static permittivity of 4.8 to 5.6 by axis. Of three sites it is on the one that is lowest at a charge of +1, by 0.24 and 0.25 eV in PBEsol. Its other charges were started only there, and on another site its levels may differ. Of the six sites that F has, only three were calculated.", "VASP then ran DD-RSH-CAM on three of the defect's structures and on the perfect cell, with the atoms held. Those are the states that were stable in r²SCAN or might become so, and the hybrid hasn't tested any other charge. The valence-band top is the perfect cell's highest level, moved by r²SCAN's step from its k-point to the true top, and the gap of 12.0 eV is DD-RSH-CAM's by our DFT code. DD-RSH-CAM's share of exact exchange falls from 100% at short range to 50% at long range, which is the inverse of the crystal's electronic permittivity, and is half way between at 0.3 Å.", "As the Fermi level rises through the gap, the defect's charge goes from +1 to 0, then −1. (+1/0) lies 8.88 eV above the valence-band top and 3.16 eV below the conduction-band bottom. (0/−1) lies 10.06 eV above the valence-band top and 1.99 eV below the conduction-band bottom.", "Counting from the valence-band top, the study from r²SCAN's energies, in HSE06's gap of 8.1 eV, has (+1/0) at 5.88 eV; (0/−1) at 7.07 eV. That puts (+1/0) 2.23 eV and (0/−1) 1.04 eV below HSE06's conduction-band bottom.", "At a charge of +1, its nearest B (at first 1.47 Å away) moves about 0.45 Å outwards. At a charge of 0, with one unpaired electron and 58% of the atoms' spin on one B, its nearest B (at first 1.47 Å away) moves about 0.05 Å outwards. At a charge of −1, its nearest B (at first 1.47 Å away) moves about 0.15 Å inwards.", "At a charge of −1, DD-RSH-CAM leaves a force of 1.0 eV/Å, net of any in the perfect cell, on an atom, so that state might gain up to some tenths of an eV by relaxing.", "The study in r²SCAN has these doubts, which the hybrid hasn't tested. With the Fermi level at the conduction-band bottom, O on F's site and a distant vacancy of O together cost 1.0 eV less, so there this vacancy may turn into such a pair."]}, "run_times": {"this_property": ["Our DFT code, r²SCAN DFPT permittivity and Born charges with their ground state (60 atoms, 12 k-points, further k-points of its own for the field's response): 84 s on 16 vCPUs (Intel Xeon).", "Our DFT code, RPA@r²SCAN dielectric matrix at one q-point with its ground state (60 atoms, 2 k-points, 3,305 empty bands, 100 eV screening cutoff): 4.1 min on 16 vCPUs (AMD EPYC).", "Our DFT code, DD-RSH-CAM single point (60 atoms, 8 k-points): 3.6 min on 32 vCPUs (Intel Xeon).", "Our DFT code, r²SCAN single point (60 atoms, 12 k-points): 32 s on 4 vCPUs (Intel Xeon Platinum 8375C).", "Our DFT code, HSE06 single point (60 atoms, 8 k-points): 3.5 min on 32 vCPUs (Intel Xeon).", "Our DFT code, r²SCAN single point with band energies (60 atoms, 45 k-points, bands at 4 k-points): 18 s on 16 vCPUs (Intel Xeon).", "Our DFT code, r²SCAN DFPT Γ-point phonons, permittivity and Born charges with their ground state (60 atoms, 12 k-points, further k-points of its own for the field's response): 9 s on one H100 GPU.", "pydefect, finite-size charge corrections, 8 runs: 2 to 3 s each on 4 vCPUs (AMD EPYC), summing to 20 s.", "Its runs, timed or not, include those on the perfect crystal, and the semilocal search for the defect's structures."]}}